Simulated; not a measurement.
{"series": "Metals at charge 0 in hydrogenated amorphous silicon carbonitride (SiCN:H) with 39% H", "what_changes": "the metal", "about": "These values are gathered from the members' own records, and the series may have further members that aren't given here. A pair of members is compared in the methods that have both. The methods disagree on it if two put it in opposite orders, each by more than any stated margin, and it's otherwise too close to tell if one is within that margin. Signs are counted likewise. A percentage is null where the mean size is within the margin. Agreement between methods doesn't show that they're right.", "quantities": [{"quantity": "the barrier to moving 10 Å from the lowest site, in eV", "methods_and_checks": ["Plane-wave PAW DFT, at Γ, as means over one to four periodic amorphous cells. The cells were quenched by a learned potential, or built by bond switching with an assumed chemistry and annealed by one, and then relaxed by DFT. r²SCAN found the structures. The other methods are single points at its lowest sites and its one or two highest tops, and may themselves prefer others. DD-PBE0 is PBE0 with 1/ε∞ of exact exchange. The guest is one added atom, and a charge is the whole cell's. The barriers missed their check, as singly charged ions' barriers in SiO₂ and As₂Se₃ were about a quarter too low, and most other films and charges are unchecked. Cells scatter by about 20%, and barriers over 2.8 eV are usually too high, as lower chains are missed."], "members": [{"member": "Li", "note": "Some have doubts on their state or path.", "HSE06": 1.27, "DD-PBE0": 1.3}, {"member": "Be", "note": "Some have doubts on their state or path.", "r²SCAN": 3.72, "PBEsol": 3.28, "HSE06": 3.75, "DD-PBE0": 3.82}, {"member": "Na", "note": "Some have doubts on their state or path.", "r²SCAN": 0.89, "r²SCAN+rVV10": 0.87, "PBEsol": 0.8, "HSE06": 0.9, "DD-PBE0": 0.91}, {"member": "Mg", "note": "Some have doubts on their state or path.", "r²SCAN+rVV10": 2.77, "PBEsol": 2.42, "HSE06": 2.77, "DD-PBE0": 2.83}, {"member": "Al", "note": "Some have doubts on their state or path.", "r²SCAN": 3.1, "r²SCAN+rVV10": 3.03, "PBEsol": 2.65, "HSE06": 3.03, "DD-PBE0": 3.11}, {"member": "Ca", "note": "Some have doubts on their state or path.", "r²SCAN": 2.58, "HSE06": 2.65}, {"member": "Ti", "note": "Some have doubts on their state or path.", "r²SCAN": 3.72, "PBEsol": 3.46}, {"member": "V", "note": "Some have doubts on their state or path.", "r²SCAN+rVV10": 3.03, "PBEsol": 2.83, "HSE06": 3.06, "DD-PBE0": 3.11}, {"member": "Cr", "note": "Some have doubts on their state or path.", "DD-PBE0": 2.65}, {"member": "Mn", "note": "Some have doubts on their state or path.", "r²SCAN": 2.75, "PBEsol": 2.65, "HSE06": 2.84, "DD-PBE0": 2.87}, {"member": "Fe", "note": "Some have doubts on their state or path.", "r²SCAN": 2.47, "r²SCAN+rVV10": 2.45, "PBEsol": 2.32}, {"member": "Co", "HSE06": 1.97}, {"member": "Ni", "r²SCAN+rVV10": 1.8, "HSE06": 1.78}, {"member": "Cu", "DD-PBE0": 1.37}, {"member": "Zn", "PBEsol": 1.87, "HSE06": 2.21, "DD-PBE0": 2.29}, {"member": "Ga", "note": "Some have doubts on their state or path.", "r²SCAN": 1.76, "r²SCAN+rVV10": 1.74, "HSE06": 1.76}, {"member": "Ge", "note": "Some have doubts on their state or path.", "r²SCAN": 2.94, "r²SCAN+rVV10": 2.9, "DD-PBE0": 3.11}, {"member": "Sr", "note": "Some have doubts on their state or path.", "DD-PBE0": 2.66}, {"member": "Zr", "note": "Some have doubts on their state or path.", "r²SCAN": 5.35, "r²SCAN+rVV10": 5.35, "PBEsol": 5.12, "DD-PBE0": 5.64}, {"member": "Nb", "note": "Some have doubts on their state or path.", "PBEsol": 3.98, "HSE06": 4.21, "DD-PBE0": 4.26}, {"member": "Mo", "note": "Some have doubts on their state or path.", "PBEsol": 5.0, "HSE06": 4.97, "DD-PBE0": 4.99}, {"member": "Ru", "note": "Some have doubts on their state or path.", "r²SCAN": 2.75, "PBEsol": 2.95, "HSE06": 2.71}, {"member": "Rh", "r²SCAN": 1.78, "r²SCAN+rVV10": 1.79, "HSE06": 1.65}, {"member": "Pd", "r²SCAN": 1.61, "r²SCAN+rVV10": 1.61, "PBEsol": 1.43}, {"member": "Ag", "r²SCAN": 0.69, "r²SCAN+rVV10": 0.69, "PBEsol": 0.61, "HSE06": 0.71}, {"member": "Cd", "r²SCAN": 0.95, "r²SCAN+rVV10": 0.94, "PBEsol": 0.81, "HSE06": 1.01, "DD-PBE0": 1.02}, {"member": "Sn", "note": "Some have doubts on their state or path.", "r²SCAN+rVV10": 2.66, "PBEsol": 2.48, "DD-PBE0": 2.85}, {"member": "Sb", "note": "Some have doubts on their state or path.", "r²SCAN": 2.65, "r²SCAN+rVV10": 2.62, "DD-PBE0": 2.84}, {"member": "Ba", "r²SCAN": 2.42, "PBEsol": 2.32, "HSE06": 2.44}, {"member": "Hf", "note": "Some have doubts on their state or path.", "r²SCAN+rVV10": 5.44, "PBEsol": 5.0, "HSE06": 5.41, "DD-PBE0": 5.52}, {"member": "Ta", "note": "Some have doubts on their state or path.", "r²SCAN": 5.19, "r²SCAN+rVV10": 5.18, "HSE06": 5.31, "DD-PBE0": 5.38}, {"member": "W", "note": "Some have doubts on their state or path.", "r²SCAN": 6.63, "r²SCAN+rVV10": 6.64, "PBEsol": 6.58, "HSE06": 6.78, "DD-PBE0": 6.87}, {"member": "Re", "note": "Some have doubts on their state or path.", "r²SCAN+rVV10": 3.63, "PBEsol": 3.84, "DD-PBE0": 3.66}, {"member": "Os", "note": "Some have doubts on their state or path.", "r²SCAN": 5.02, "r²SCAN+rVV10": 5.02, "PBEsol": 4.84, "HSE06": 5.09, "DD-PBE0": 5.17}, {"member": "Ir", "note": "Some have doubts on their state or path.", "r²SCAN": 3.14, "r²SCAN+rVV10": 3.12, "HSE06": 3.1, "DD-PBE0": 3.13}, {"member": "Pt", "note": "Some have doubts on their state or path.", "r²SCAN+rVV10": 2.97}, {"member": "Au", "note": "Some have doubts on their state or path.", "r²SCAN": 1.44, "r²SCAN+rVV10": 1.46, "PBEsol": 1.46, "HSE06": 1.35}, {"member": "Pb", "note": "Some have doubts on their state or path.", "r²SCAN": 3.0, "r²SCAN+rVV10": 2.97, "PBEsol": 2.76, "HSE06": 3.08, "DD-PBE0": 3.14}, {"member": "Bi", "note": "Some have doubts on their state or path.", "r²SCAN": 2.01, "r²SCAN+rVV10": 2.0, "PBEsol": 2.13, "HSE06": 2.11, "DD-PBE0": 2.13}]}]}